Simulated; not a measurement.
{"material": "amorphous Ta₆₁Si₃₉ oxide", "family": "optical oxide films and glasses", "design": {"base": "Ta", "second": "Si", "second_percent": 39, "third": null, "third_percent": 0, "fourth": null, "fourth_percent": 0}, "nominal_atomic_percent": {"O": 69.74, "Si": 11.8, "Ta": 18.46}, "method": "One cell of this glass, which learned potentials quenched from the melt and DFT then relaxed. One cell's values scatter about the glass's. Springs kept the hot anions from pairing. So fast a quench leaves more disorder than a real glass has, and the composition may really crystallise or unmix. VASP then calculated the cells in r²SCAN+rVV10 at one k-point, without spin. A cell counts as relaxed if no force is over 0.15 eV/Å. A learned potential proposes how the ions follow a strain or a field, and directions in which it slides are pinned. That can leave one cell's modulus a fifth too high. The moduli are Voigt's averages, an upper bound. Neighbours are counted within 1.32 times the cation's usual distance to its three nearest anions, and their means are over the cations. The mean bond length averages each kind of bond's median. The formation energy is from the elements' crystals and molecules, whose runs had their own cutoff and k-meshes, with no correction. The electrons' responses are plain r²SCAN's. The spectrum is of independent electrons on a finer mesh, with the empty bands raised by HSE06's shift. Tauc's line is fitted where α is 30,000 to 200,000 per cm, and no gap is given where it ends well below the cells' lowest transitions. The index is at 633 nm, from ε∞ in a finite field, with that spectrum's dispersion.", "check_against_measurements": {"summary": "Against measurements on dense films and bulk glasses of oxides and oxynitrides, this method's mean error, and its root-mean-square error in a change, were: density 1% low and 5% (45 cases); Young's modulus 18% low and 21% (29 cases); index 1% high and 3% (34 cases); dielectric constant κ 3% low and 37% (76 cases); Tauc gap 13% low and 23% (31 cases, and 1 with no value). Over amorphous materials of all sorts, they were 1% high and 2% for 50 bond lengths, and 1% high and 13% for 53 coordination numbers. No formation energy or thermal conductivity was compared.", "properties": {"density": {"bar": "met", "least_change_taken_as_resolved": "12%"}, "Young's modulus": {"bar": "missed, with an error in a change of 21% (23% among films), against a bar of 11% and 64% for predicting no change", "least_change_taken_as_resolved": "26%"}, "refractive index": {"bar": "missed, with an error in a change of 4.1% among films, against a bar of 3.5% and 19% for predicting no change", "least_change_taken_as_resolved": "7%"}, "dielectric constant κ": {"bar": "missed, with an error in a change of 37% (45% among films), against a bar of 15% and 90% for predicting no change", "least_change_taken_as_resolved": "57%"}, "Tauc gap": {"bar": "missed, with an error in a change of 23%, against a bar of 9% and 39% for predicting no change", "least_change_taken_as_resolved": "26%"}, "mean bond length": {"bar": "missed, with an error in a change of 2.7% among films, against a bar of 2% and 22% for predicting no change", "least_change_taken_as_resolved": "4%"}, "mean coordination number": {"bar": "missed, with an error in a change of 13% (15% among films), against a bar of 10% and 69% for predicting no change", "least_change_taken_as_resolved": "17%"}}}, "atoms_in_the_cell": {"O": 67, "Si": 11, "Ta": 18}, "density_g_per_cm3": 5.411, "youngs_modulus_gpa": 76.508, "mean_coordination": 4.966, "mean_bond_length_angstrom": 1.849, "formation_energy_ev_per_atom": -2.968, "static_dielectric_constant": 11.014, "refractive_index": 1.852, "tauc_gap_ev": 4.921, "bulk_modulus_gpa": 44.205, "shear_modulus_gpa": 31.575, "electronic_dielectric_constant": 3.314, "hse06_gap_between_levels_at_gamma_ev": 4.26, "failures": [], "structure_from_the_learned_potential": {"cubic_cell_side_angstrom": 11.27, "positions_angstrom": {"O": [[0.209, 3.814, 1.851], [8.614, 5.179, 9.575], [6.714, 3.052, 4.36], [0.165, 6.347, 7.94], [3.886, 5.782, 7.619], [11.24, 6.123, 10.618], [6.004, 6.91, 5.78], [3.849, 2.968, 7.078], [9.674, 4.344, 7.284], [2.763, 10.404, 9.73], [8.757, 10.798, 8.719], [1.139, 4.511, 6.648], [9.209, 4.951, 1.051], [6.687, 10.412, 6.782], [4.437, 10.919, 5.277], [0.795, 10.248, 6.783], [1.394, 8.168, 0.47], [7.73, 5.405, 4.074], [7.869, 11.267, 3.622], [10.767, 0.111, 4.129], [1.815, 9.216, 2.907], [2.016, 5.533, 0.874], [4.465, 3.92, 2.594], [0.1, 10.085, 1.188], [2.711, 0.395, 3.409], [0.193, 1.996, 6.971], [5.717, 2.638, 0.551], [2.163, 7.613, 7.198], [2.128, 1.213, 5.734], [0.41, 8.945, 9.392], [8.691, 2.023, 8.4], [8.984, 10.423, 0.073], [4.338, 9.85, 2.504], [2.459, 10.88, 0.897], [5.303, 6.494, 3.042], [9.548, 2.388, 11.169], [2.117, 4.885, 3.397], [4.424, 0.035, 7.827], [8.031, 7.585, 10.803], [7.261, 0.958, 10.475], [10.532, 6.07, 5.462], [6.54, 3.211, 9.413], [2.37, 6.647, 9.832], [9.689, 1.188, 2.142], [6.559, 1.711, 6.784], [6.812, 4.29, 6.977], [10.021, 7.766, 0.952], [6.789, 9.914, 1.357], [3.316, 7.011, 4.785], [9.524, 3.414, 3.717], [4.39, 2.14, 4.721], [7.642, 7.599, 2.272], [5.442, 0.929, 2.715], [0.318, 6.545, 2.472], [6.236, 8.993, 4.198], [4.525, 8.897, 6.977], [4.626, 1.256, 10.012], [9.5, 9.623, 2.581], [8.52, 7.779, 4.895], [11.175, 0.235, 10.23], [9.487, 0.355, 6.225], [7.648, 3.367, 2.176], [2.336, 1.368, 8.666], [11.019, 8.383, 4.258], [4.647, 4.734, 5.247], [10.202, 8.325, 6.745], [2.016, 3.974, 8.898]], "Si": [[2.826, 10.384, 2.383], [10.905, 5.231, 6.783], [8.004, 3.891, 3.759], [3.43, 0.852, 4.764], [10.042, 7.616, 5.266], [5.062, 10.382, 6.694], [1.427, 6.671, 11.157], [6.035, 1.99, 10.367], [1.097, 5.163, 2.188], [3.569, 0.386, 9.147], [9.419, 11.183, 3.13]], "Ta": [[5.802, 2.689, 2.393], [6.111, 10.396, 2.986], [1.991, 2.688, 7.434], [8.344, 8.803, 0.964], [6.948, 7.183, 3.987], [4.298, 7.158, 6.339], [8.038, 3.847, 8.334], [9.745, 3.061, 1.688], [5.484, 3.105, 6.068], [2.114, 5.741, 8.24], [7.998, 0.448, 7.294], [0.567, 8.517, 7.637], [0.125, 8.507, 2.356], [3.928, 5.44, 3.714], [9.395, 6.191, 11.018], [1.129, 10.187, 10.903], [0.134, 0.463, 5.875], [9.21, 0.631, 10.289]]}}, "structure_relaxed_by_dft": {"cubic_cell_side_angstrom": 11.248, "positions_angstrom": {"O": [[0.202, 3.811, 1.84], [8.601, 5.142, 9.555], [6.703, 3.058, 4.365], [0.162, 6.333, 7.932], [3.893, 5.752, 7.619], [11.229, 6.078, 10.616], [5.988, 6.904, 5.767], [3.858, 2.936, 7.06], [9.654, 4.314, 7.265], [2.766, 10.357, 9.714], [8.729, 10.76, 8.707], [1.139, 4.49, 6.641], [9.173, 4.951, 1.068], [6.684, 10.394, 6.752], [4.467, 10.95, 5.252], [0.823, 10.208, 6.745], [1.384, 8.155, 0.468], [7.713, 5.395, 4.03], [7.854, 0.008, 3.633], [10.754, 0.11, 4.093], [1.805, 9.197, 2.906], [2.029, 5.549, 0.929], [4.438, 3.958, 2.556], [0.091, 10.082, 1.188], [2.704, 0.401, 3.401], [0.199, 1.968, 6.967], [5.706, 2.643, 0.582], [2.174, 7.577, 7.179], [2.152, 1.226, 5.724], [0.395, 8.926, 9.375], [8.698, 2.0, 8.399], [8.975, 10.409, 0.071], [4.328, 9.815, 2.507], [2.454, 10.856, 0.895], [5.273, 6.511, 3.029], [9.535, 2.419, 11.122], [2.071, 4.868, 3.442], [4.423, 0.037, 7.814], [8.013, 7.571, 10.767], [7.263, 0.966, 10.484], [10.508, 6.063, 5.458], [6.519, 3.192, 9.396], [2.381, 6.618, 9.829], [9.651, 1.177, 2.101], [6.581, 1.735, 6.763], [6.786, 4.328, 6.969], [10.006, 7.756, 0.931], [6.766, 9.912, 1.337], [3.29, 7.023, 4.758], [9.524, 3.391, 3.72], [4.394, 2.193, 4.647], [7.618, 7.597, 2.263], [5.415, 0.917, 2.69], [0.275, 6.53, 2.485], [6.22, 8.987, 4.208], [4.497, 8.891, 6.923], [4.629, 1.231, 10.02], [9.472, 9.602, 2.572], [8.49, 7.766, 4.889], [11.157, 0.24, 10.202], [9.517, 0.321, 6.217], [7.639, 3.329, 2.182], [2.34, 1.348, 8.673], [10.991, 8.385, 4.266], [4.624, 4.753, 5.238], [10.165, 8.313, 6.752], [2.028, 3.946, 8.892]], "Si": [[2.821, 10.363, 2.384], [10.884, 5.215, 6.774], [8.007, 3.874, 3.756], [3.448, 0.891, 4.734], [10.011, 7.61, 5.269], [5.06, 10.371, 6.668], [1.431, 6.647, 11.144], [6.024, 1.985, 10.382], [1.073, 5.154, 2.214], [3.576, 0.368, 9.145], [9.399, 11.171, 3.113]], "Ta": [[5.765, 2.694, 2.435], [6.103, 10.38, 2.979], [1.982, 2.66, 7.434], [8.323, 8.796, 0.947], [6.918, 7.17, 3.977], [4.269, 7.136, 6.321], [8.015, 3.826, 8.319], [9.711, 3.06, 1.664], [5.483, 3.131, 6.071], [2.118, 5.713, 8.228], [8.009, 0.431, 7.267], [0.567, 8.485, 7.62], [0.108, 8.5, 2.359], [3.895, 5.445, 3.693], [9.374, 6.18, 10.994], [1.129, 10.15, 10.882], [0.175, 0.451, 5.831], [9.207, 0.64, 10.255]]}}, "run_times": ["melt and quench on the learned potential PET-MAD-S 1.6 (with VASP's single points, to correct its pressure), 6 runs (96 to 99 atoms): 4,635 to 9,447 s each on 4 vCPUs (AMD EPYC).", "r²SCAN+rVV10 relaxation in VASP, 6 runs (96 to 99 atoms): 277 to 2,237 s each on 16 vCPUs (AMD EPYC, Intel Xeon).", "r²SCAN response to a field in VASP, 4 runs (96 to 99 atoms): 1,302 to 2,199 s each on 16 vCPUs (AMD EPYC, Intel Xeon).", "r²SCAN+rVV10 force constants in VASP, 4 runs (96 to 99 atoms): 519 to 772 s each on 16 vCPUs (AMD EPYC, Intel Xeon).", "r²SCAN+rVV10 elastic constants in VASP, 6 runs (96 to 99 atoms): 860 to 1,251 s each on 16 vCPUs (AMD EPYC, Intel Xeon).", "HSE06 levels in VASP, 4 runs (96 to 99 atoms): 177 to 342 s each on 16 vCPUs (AMD EPYC, Intel Xeon).", "r²SCAN optical spectrum in VASP, 4 runs (96 to 99 atoms): 544 to 957 s each on 16 vCPUs (AMD EPYC, Intel Xeon).", "r²SCAN response to a field in VASP (again, by damped steps, as the Born charges had missed their sum rule), 2 runs (96 to 99 atoms): 2,467 to 2,967 s each on 16 vCPUs (Intel Xeon)."]}